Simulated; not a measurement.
{"formula": "K6TlF12", "space_group": "R-3", "property": "orbital make-up of the electronic states", "method": {"name": "r²SCAN, with Löwdin's projections of the states", "program": "our DFT code", "known_error": "In our tests on 61 crystals, our DFT code and VASP agreed within 0.05 eV on a centre and 1 point on a share nine times in ten, but another choice of orbitals often changes a share by 10 to 60% of itself, and typically moves a centre by 0.1 eV, or by 0.3 for an early metal's d and 0.7 for a metal's p."}, "notes": ["Our DFT code projects the states on free atoms' orbitals, made orthogonal by Löwdin's method, and our own script averages over energy, so counts and shares are approximate.", "A shell's centre is the mean energy of the middle 80% of its filled states, over all its element's atoms, and its marks are the means around their 10% and 90% points. Its count includes its share of the bonds, so a formally empty shell has one too.", "What a shell has below the lowest energy that is counted, as in the 2s bands of N, O and F, is left out, so its count can be short.", "Energies are from the valence-band top, and states are counted down to −12 eV, or −17 for K 3p and Tl 6s. A shell may have gaps between its marks, so its centre is a mean and needn't be a level. Weight in a distant band can pull a mark far out, and the centre too.", "The shares of the highest filled and the lowest empty state are means over any states that are degenerate with them. Those within 0.3 eV can differ, since a flatter band nearby can outweigh that state.", "The rest of the states lies in shells that aren't named, such as most elements' outer s, or in no orbital, as between the atoms. Most metals' empty p shells aren't projected on, so their neighbours' counts and shares take in part of that weight.", "These states are calculated without spin–orbit coupling, which would split Tl 6p.", "The remaining notes are on the crystal's structure and ground state.", "Where the moments lie on non-metals, the gap in r²SCAN can be far narrower than a hybrid functional's.", "r²SCAN can choose the wrong magnetic order, or give one to a crystal that really has none."], "caution": "The crystal's structure or ground state is in some doubt; see the notes after the results.", "values": {"filled_shells": {"K 3p": {"electrons_per_atom": 6.0, "centre_eV": -9.72, "lower_mark_eV": -9.8, "upper_mark_eV": -9.6}, "Tl 6s": {"electrons_per_atom": 0.6, "centre_eV": -4.02, "lower_mark_eV": -4.1, "upper_mark_eV": -4.0}, "Tl 6p": {"electrons_per_atom": 0.5, "centre_eV": -1.92, "lower_mark_eV": -2.5, "upper_mark_eV": -1.5}, "F 2p": {"electrons_per_atom": 5.6, "centre_eV": -1.32, "lower_mark_eV": -2.9, "upper_mark_eV": -0.5}}, "shares_within_0.3_eV_of_the_valence_band_top_percent": {"F 2p": 90, "the rest": 10}, "shares_within_0.3_eV_of_the_conduction_band_bottom_percent": {"F 2p": 97, "the rest": 3}, "shares_of_the_highest_filled_state_percent": {"F 2p": 90, "the rest": 10}, "shares_of_the_lowest_empty_state_percent": {"F 2p": 94, "the rest": 6}, "other_spins_edge_below_the_valence_band_top_eV": 0.01, "other_spins_edge_above_the_conduction_band_bottom_eV": 3.31, "top_and_bottom_have_opposite_spins": false}, "structure": {"cell": {"a": 11.17, "c": 10.273}, "sites": [["K", "18f", 0.0582, 0.4808, 0.321], ["Tl", "3a", 0, 0, 0], ["F", "18f", 0.0397, 0.1835, 0.8908], ["F", "18f", 0.0703, 0.4926, 0.0523]], "relaxed_in": "r²SCAN", "starting_structure": "a calculated one from the Alexandria database"}, "ground_state": {"method": "r²SCAN", "program": "our DFT code", "energy_above_hull_meV_per_atom": 34, "magnetic_order": "ferromagnetic", "kind_of_order_is_decided_in_this_method": false}, "notes_on_the_results": {"notes": ["The highest energy at which K 3p holds most of the states is −9.59 eV, and the next band begins 1.45 eV above that.", "The remaining notes are on the crystal's structure and ground state.", "The magnetic order is undecided, since the lowest states are too close to rank with confidence."]}, "run_times": {"this_property": ["Our DFT code, r²SCAN single point with density of states (19 atoms, 4×4×4 k-mesh, 8×8×8 k-mesh for the density of states, spin-polarised): 73 s on 16 vCPUs (Intel Xeon)."]}}